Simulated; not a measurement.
{"formula": "KAuF6", "space_group": "R-3m", "property": "quasiparticle band gap", "method": {"name": "G₀W₀ from r²SCAN, without phonons or spin–orbit coupling, but for the values that name the coupling", "program": "dft", "known_error": "In our tests on 16 semiconductors with heavy atoms, none an oxide, G₀W₀ from r²SCAN missed the measured band gap by 0.2 eV on average without spin–orbit coupling, and by 0.13 with it."}, "notes": ["For the gap with spin–orbit coupling, each band edge is moved as the coupling moves it in r²SCAN.", "Excitons absorb light below this gap: in our calculations on halides by 0.1 eV in a network with a narrow gap, as in PbI₂, and by 0.5 to 2.3 eV where the gap is wide or the complexes are separate, as in NaCl, LiF and Cs₂TiBr₆.", "The DFT code gives the quasiparticle levels, and our own scripts extrapolate them in plane waves and k-points and interpolate them onto a denser mesh of k-points.", "Coordinates of k are in the reciprocal axes of the conventional cell.", "The remaining notes are on the crystal's structure and ground state.", "A real form can lie above another if it is made at high pressure or temperature. DFT can also misrank two forms, as r²SCAN puts rutile above anatase, and hcp Co above bcc."], "caution": "Some of these results are doubtful; see the notes after them.", "structure": {"cell": {"a": 7.596, "c": 7.254}, "sites": [["K", "3a", 0, 0, 0], ["Au", "3b", 0, 0, 0.5], ["F", "18h", 0.1157, 0.8843, 0.659]], "relaxed_in": "r²SCAN", "starting_structure": "a measured one from the Crystallography Open Database"}, "values": {"band_gap_eV": 6.46, "gap_type": "indirect, but nearly direct", "valence_top_at": "zone-boundary point k = (0.5, 0.5, 0)", "conduction_bottom_at": "zone-boundary point k = (0, 1, 0.5)", "least_direct_gap_eV": 6.52, "least_direct_gap_at": "zone-boundary point k = (0.5, 0.5, 0)", "numerical_error_eV": 0.06, "quasiparticle_weight_at_valence_top": 0.77, "quasiparticle_weight_at_conduction_bottom": 0.8, "gap_between_the_same_states_in_r²SCAN_eV": 2.71, "gap_between_the_same_states_with_bare_exchange_eV": 14.1, "band_gap_with_spin_orbit_eV": 6.44, "least_direct_gap_with_spin_orbit_eV": 6.49}, "ground_state": {"method": "r²SCAN", "program": "dft", "energy_above_hull_meV_per_atom": 6, "band_gap_eV": 2.71, "band_gap_with_spin_orbit_eV": 2.69, "magnetic_order": "none"}, "notes_on_the_results": {"notes": ["On 64 k-points, with the screening and the empty bands cut off at 100 eV, G₀W₀'s gap is an unconverged 6.34 eV. Extrapolating the mesh, from 32 and 64 points, changes that by +0.01 eV. Extrapolating the basis, by runs with harder PAW files and cutoffs of up to 400 eV on a coarser mesh, and by a remainder that is fitted to higher cutoffs in small cells, changes it by +0.11 eV. The numerical error is about ±0.06 eV, mostly from the basis.", "G₀W₀ more than doubles r²SCAN's gap, so it depends more than usual on that start. In our tests on 14 such crystals, a start from HSE06 gave 0.1 to 1.3 eV more, with a median of 0.45.", "The remaining notes are on the crystal's structure and ground state.", "The crystal lies 6 meV per atom above another structure of this formula, one from our own calculations in space group R-3."]}, "run_times": {"this_property": ["G₀W₀@r²SCAN quasiparticle energies with their ground state, 5 runs (8 atoms): from 11 s (4 k-points, 309 bands, 100 eV screening cutoff) to 57 s (4 k-points, 1,185 bands, 260 eV screening cutoff) on 4 vCPUs (Intel Xeon), summing to 2.4 min.", "G₀W₀@r²SCAN quasiparticle energies with their ground state (8 atoms, 4 k-points, 2,230 bands, 400 eV screening cutoff): 48 s on 16 vCPUs (Intel Xeon).", "r²SCAN+SOC single point with band energies (8 atoms, 100 k-points, with a search for the band edges over many further k-points): 7 s on 16 vCPUs (AMD EPYC).", "Together these used 24 vCPU-minutes."]}}